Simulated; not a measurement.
{"formula": "Ni4Cu9Al11", "space_group": "Cmmm", "property": "Bader charges", "method": {"name": "r²SCAN, with Bader's analysis of the density", "program": "our DFT code", "known_error": "In our tests on over 100 crystals, our DFT code's and VASP's mean charges of an element differed by 0.01 e in the median, and by about 0.3 e at most, in perchlorates, where our DFT code's match a calculation with all the electrons."}, "notes": ["Sites are numbered by element in the order of the structure's list, and are given only where an element's atoms differ by 0.05 e or more.", "A Bader charge is not an oxidation state: in a salt it's usually smaller, and in an alloy it also counts how the atoms share the space.", "Our own script averages the atoms' charges, and gives any maximum of the density on a bond between two like atoms of a non-metal or metalloid to those atoms.", "Electrons between the atoms, as in an electride, count as an atom's unless the density has a maximum there."], "values": {"mean_charges_e": {"Ni": -2.27, "Cu": -0.91, "Al": 1.57}, "charges_of_unlike_sites_e": {"Cu1": -0.07, "Cu2": -1.02, "Cu3": -1.02, "Al1": 1.48, "Al2": 1.84, "Al3": 1.82, "Al4": 1.14, "Al5": 1.56}, "mean_basin_volumes_Å3": {"Ni": 19.1, "Cu": 16.0, "Al": 7.6}}, "structure": {"cell": {"a": 12.115, "b": 18.081, "c": 2.776}, "sites": [["Ni", "8p", 0.1507, 0.0987, 0], ["Cu", "2a", 0, 0, 0], ["Cu", "8p", 0.1066, 0.2406, 0], ["Cu", "8p", 0.1358, 0.4254, 0], ["Al", "2c", 0.5, 0, 0.5], ["Al", "4h", 0.2119, 0, 0.5], ["Al", "4j", 0, 0.136, 0.5], ["Al", "4j", 0, 0.3379, 0.5], ["Al", "8q", 0.238, 0.3256, 0.5]], "relaxed_in": "r²SCAN", "starting_structure": "a calculated one from the Alexandria database"}, "ground_state": {"method": "r²SCAN", "program": "our DFT code", "energy_above_hull_meV_per_atom": 88, "magnetic_order": "none"}, "run_times": {"this_property": ["Our DFT code, r²SCAN single point with Bader charges (24 atoms, 288 k-points): 26 s on 16 vCPUs (AMD EPYC)."]}}